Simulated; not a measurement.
{"formula": "C4H4Li2O6", "space_group": "C222_1", "property": "large polarons", "method": {"name": "r²SCAN+rVV10, by Fröhlich's model and Feynman's solution of it, from the band masses, the Born charges and the vibrations at Γ, with the response to a field in r²SCAN", "program": "dft", "known_error": "In our tests on six simple semiconductors and halides, the electrons' coupling lay within 20% of the value that follows from measurements in five (listed by Devreese, arXiv:cond-mat/0004497) and was half of it in CuCl (whose measured phonon we took from memory), and holes, edges of d or f bands and compounds of Pb, Bi or Po weren't tested."}, "notes": ["Masses are in electron masses, at the polar phonons' energy from each band edge, and α is the Fröhlich coupling. The model leaves out short-range forces, which can trap a carrier whatever its α.", "Here k is in the reciprocal vectors of the cell that is given.", "The remaining notes are on the crystal's structure and ground state.", "Another structure of this formula may hold other molecules, as an isomer does, and then isn't a form of the same compound.", "The gap in r²SCAN+rVV10 is typically 20 to 30% too narrow, by our tests."], "caution": "Some of these results are doubtful; see the notes after them.", "structure": {"cell": {"a": 5.544, "b": 9.076, "c": 11.794}, "sites": [["Li", "8c", 0.0937, 0.2062, 0.0679], ["H", "8c", 0.0799, 0.4174, 0.8399], ["H", "8c", 0.1355, 0.077, 0.6475], ["C", "8c", 0.027, 0.4709, 0.1852], ["C", "8c", 0.2056, 0.4296, 0.3763], ["O", "8c", 0.119, 0.0163, 0.1345], ["O", "8c", 0.2097, 0.3113, 0.4321], ["O", "8c", 0.21, 0.369, 0.1556]], "relaxed_in": "r²SCAN+rVV10", "starting_structure": "a measured one from the Crystallography Open Database"}, "values": {"electron_frohlich_coupling": 4.49, "electron_polaron_binding_meV": 332, "electron_polaron_mass_m_e": null, "hole_frohlich_coupling": 8.13, "hole_polaron_binding_meV": null, "hole_polaron_mass_m_e": null, "mean_longitudinal_polar_phonon_meV": 67}, "ground_state": {"method": "r²SCAN+rVV10", "program": "dft", "energy_above_hull_meV_per_atom": 134, "magnetic_order": "none"}, "notes_on_the_results": {"notes": ["ε∞ is 2.37 and ε₀ is 3.84, and 1/ε∞ − 1/ε₀, as a mean over directions, is 0.162. The longitudinal polar modes that screen most lie between 24 and 205 meV. One mean stands for them only roughly.", "Electrons, at a point near k = (0.56, 0, 0): the conductivity mass is 2.8, and α uses ⟨√m⟩² = 3.2. Summed over the polar modes, α is 4.49, and with a mean phonon of 69 meV the length √(ħ/2mω) is 4.1 Å. The polaron is bound by 332 meV, and its mass is 13. With the band's anisotropy, the coupling adds to the polaron's mass, to first order, as α = 5.89 would in a round band. By direction and band, the masses run from about 1.4 to 18 or more, so one mass stands for them only roughly. The polaron's mass counts as no value, since at so strong a coupling it rises steeply with any error in α, and the carrier may trap itself.", "Holes, at a point near k = (0.22, 1, 0): the conductivity mass is 15, and α uses ⟨√m⟩² = 10. Summed over the polar modes, α is 8.13, and with a mean phonon of 69 meV the length √(ħ/2mω) is 2.3 Å. The polaron is bound by 687 meV, and its mass is 650. With the band's anisotropy, the coupling adds to the polaron's mass, to first order, as α = 9.68 would in a round band. By direction and band, the masses run from about 5.2 to 21 or more, so one mass stands for them only roughly. The polaron's binding and mass count as no value, since so strongly coupled a carrier may well trap itself and hop, which a large polaron's model doesn't describe. Many carriers would lie further from the edge than the band was followed, so the conductivity mass and the polaron's mass are rough.", "Each band within 0.12 eV of an edge is calculated out to 0.4 Å⁻¹ from it, and interpolated smoothly between the calculated directions. The conductivity mass is from the carriers' mean squared speed in those bands, by Boltzmann's weights. Their kT is set to two fifths of the phonons' energy, so that a parabolic band's current would be carried at that energy.", "For the coupling and the range of masses, a band is taken as a parabola in each direction, which understates α and the polaron's mass where it flattens further out. Where it doesn't reach the phonons' energy, the parabola is fitted where it comes nearest to that, and is rough. In the coupling, a split-off band counts by its Boltzmann factor at 300 K, or is left out if it's over 0.04 eV away and flat in some direction. A polaron's mass is the conductivity mass times the factor that Feynman's whole solution gives for the ellipsoid that best fits its band.", "The lowest vibration at Γ, at 37 cm⁻¹, is too near zero to tell whether the crystal would distort.", "The remaining notes are on the crystal's structure and ground state.", "Another structure of this formula, a measured one (COD 4508049) in space group P2_1/c, lies 10 meV per atom below the crystal."]}, "run_times": {"this_property": ["r²SCAN+rVV10 finite-difference Γ-point phonons with their ground state (32 atoms, 30 k-points): 2.5 min on 16 vCPUs (AMD EPYC).", "r²SCAN DFPT permittivity and Born charges with their ground state (32 atoms, 30 k-points, further k-points of its own for the field's response): 12 s on 16 vCPUs (AMD EPYC).", "r²SCAN+rVV10 single point with band energies, 2 runs (32 atoms, 30 k-points, bands at 98 k-points): 15 to 16 s each on 16 vCPUs (AMD EPYC).", "r²SCAN+rVV10 single point with band energies (32 atoms, 30 k-points, bands at 6 k-points): 10 s on 4 vCPUs (AMD EPYC).", "r²SCAN+rVV10 single point with band energies (32 atoms, 30 k-points, bands at 169 k-points): 88 s on 16 vCPUs (Intel Xeon).", "Together these used 76 vCPU-minutes."]}}